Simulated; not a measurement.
{"formula": "Ta2Te", "space_group": "C2/m", "property": "optical response and colour of a metal", "method": {"name": "r²SCAN", "program": "dft", "known_error": "In our tests on 21 metals, its reflectance near 633 nm missed the measured one by 4 percentage points in the median, but by 19 to 28 in copper, TiN and AuAl₂, and in an earlier test by 38 in VN."}, "notes": ["The spectrum is that of independent particles, without local fields or spin–orbit coupling. The free electrons' damping isn't calculated, but taken as 0.1 eV. The transitions between bands are smeared by 0.1 eV, and their lifetimes, which would smooth peaks and dips, are left out.", "A reflectance is a flat surface's at normal incidence, and the colour is that of its mirror reflection in daylight. They and ε are means over polarisations. The film is free-standing and has that mean ε, and the sunlight is AM1.5G. The sphere is far smaller than the wavelength, and a value for a range is a mean over photon energy.", "The lowest plasmon is taken as the first energy at which ε₁ rises through zero with an ε₂ under 2, or under 5 if that zero is sharp. The strongest peak of energy loss can lie far higher. Over 8 eV ε₁ often grazes zero, so the plasmon can be many eV wide, and another zero could have counted. Its energy hasn't been tested against measurement."], "caution": "The crystal's structure or ground state is in some doubt; see the notes after the results.", "structure": {"cell": {"a": 14.648, "b": 3.563, "c": 9.489, "beta": 93.06}, "sites": [["Ta", "4i", 0.0843, 0, 0.4136], ["Ta", "4i", 0.2142, 0, 0.1475], ["Ta", "4i", 0.2582, 0, 0.6197], ["Ta", "4i", 0.4116, 0, 0.3628], ["Te", "4i", 0.1397, 0, 0.8668], ["Te", "4i", 0.4326, 0, 0.817]], "relaxed_in": "r²SCAN", "starting_structure": "a calculated one from the Alexandria database"}, "values": {"unscreened_plasma_energy_of_free_electrons_eV": 2.33, "least_unscreened_plasma_energy_over_polarisations_eV": 2.14, "polarisation_of_plasmon_and_onset": "in the direction in which the crystal conducts best", "lowest_plasmon_eV": 20.75, "interband_onset_eV": null, "reflectance_percent": {"450 nm": 47, "550 nm": 49, "633 nm": 52, "650 nm": 53}, "permittivity_at_633_nm": {"ε1": 3.2, "ε2": 20}, "interband_ε2": {"0.5 eV": 69, "0.75 eV": 47, "1 eV": 36, "1.25 eV": 31, "1.5 eV": 26, "2 eV": 20, "3 eV": 15, "5 eV": 13}, "colour_CIELAB": {"L*": 76, "a*": 1, "b*": 2, "C*": 2}, "sunlight_absorbed_by_an_opaque_piece_percent": 45, "daylight_through_a_10_nm_film_percent": 24, "width_of_hyperbolic_range_eV": 0.0, "absorption_of_a_small_sphere_in_water_um2_per_um3": {"400 to 700 nm": 13, "700 to 1350 nm": 4.8}, "mean_interband_ε2_from_800_to_2500_nm": 39}, "ground_state": {"method": "r²SCAN", "program": "dft", "energy_above_hull_meV_per_atom": 95, "magnetic_order": "none"}, "notes_on_the_results": {"notes": ["The free electrons' plasma energy is 2.33 eV (2.5 along b, 2.3 at 18° from a and 2.1 at 15° from c). The plasmon is given for light polarised in the direction in which the crystal conducts best. That polarisation's ε₁ first rises through zero at 0.67 eV, but with an ε₂ of 46 that is too damped to count as a plasmon. The lowest zero that is sharp, or has little loss, is the plasmon at 20.75 eV.", "For light polarised in the direction in which the crystal conducts best, the ε₂ of the transitions between bands is already over 1 at 0.3 eV, the lowest energy that is looked at, so no onset is given. A clear window, in which it stays under 1 just above the plasmon, is looked for only where the plasmon lies under 5 eV.", "At 633 nm, depending on the polarisation, the reflectance runs from 50 to 53%, a contrast of 2 points by the unrounded values.", "The absorption of a small sphere of it in water has no strong, clear peak between 0.5 and 5 eV, but rises to 38 μm² per μm³ by 5 eV. The sphere's plasmon needs ε₁ near −3.5 and a small ε₂.", "From 4.48 eV to 5.65 eV, ε₁ is negative for one polarisation and positive for another, and that is the widest of several such stretches. But to count as hyperbolic it has to be larger in size than ε₂ in both, and no such range is 0.05 eV wide. Within that stretch it comes nearest at 5.14 eV, where ε is −1.6 + 13i along b and 1.5 + 13i at 20° from a.", "The remaining notes are on the crystal's structure and ground state.", "Another structure of this formula, one built by analogy with a form of Ta₂Se, in space group P4/nmm, lies 71 meV per atom below the crystal."]}, "run_times": {"this_property": ["r²SCAN single point with independent-particle optics (12 atoms, 270 k-points, 196 bands, k·p interpolation between the k-points): 86 s on 16 vCPUs (AMD EPYC)."]}}